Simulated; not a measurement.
{"formula": "Na4IrSbO6", "space_group": "C2", "property": "Mössbauer parameters", "of": {"nucleus": "121Sb"}, "method": {"name": "r²SCAN", "program": "dft", "known_error": "In our tests its isomer shifts missed 16 measured ones by 0.5 mm/s on average, and its quadrupole couplings missed 83 measured ones of various elements, three of them Sb's, by 10% in the median."}, "notes": ["The parameters are for atoms at rest. Velocities are for the γ ray of 37.13 keV. The coupling is eQVzz, for the ground level's tabulated quadrupole moment Q of −543 mb (Stone, IAEA, INDC(NDS)-0833, 2021).", "The isomer shift is against InSb, from the density at the nucleus by a straight line that is fitted to the measured shifts of 16 sites. In our tests that line put InSb itself at +0.47 mm/s, and not at zero. How well it ranks similar crystals hasn't been tested.", "Spin–orbit coupling is left out, which can move the gradients at and beside Ir and Sb. In our tests it moved some heavy elements' by next to nothing, and Bi's in Bi₂Se₃ by over half.", "The remaining notes are on the crystal's structure and ground state.", "In our tests on compounds of Rh, Ir, Pd, Pt or Au with oxygen or a halogen, the gap in r²SCAN was typically 30 to 50% narrower than HSE06's, which may itself be too wide.", "With spin–orbit coupling a gap in r²SCAN is usually too narrow, so it needn't be nearer the real one than the gap without."], "values": {"sites": {"Sb": {"isomer_shift_mm_per_s": 5.63, "quadrupole_coupling_mm_per_s": -2.3, "Vzz_1e21_V_per_m2": 5.25, "asymmetry": 0.29, "Vzz_axis": "at 55° to its shortest bond (to O)"}}}, "structure": {"cell": {"a": 5.471, "b": 9.469, "c": 5.618, "beta": 109.06}, "sites": [["Na", "2a", 0, 0, 0], ["Na", "2a", 0, 0.3179, 0], ["Na", "2a", 0, 0.6726, 0], ["Na", "2b", 0, 0.161, 0.5], ["Ir", "2b", 0, 0.8286, 0.5], ["Sb", "2b", 0, 0.4946, 0.5], ["O", "4c", 0.2068, 0.6564, 0.7096], ["O", "4c", 0.2394, 0.4817, 0.2908], ["O", "4c", 0.2447, 0.3461, 0.7091]], "relaxed_in": "r²SCAN", "starting_structure": "a calculated one from the Open Quantum Materials Database"}, "ground_state": {"method": "r²SCAN", "program": "dft", "energy_above_hull_meV_per_atom": 2, "magnetic_order": "none"}, "notes_on_the_results": {"notes": ["By Löwdin's projections, Sb's valence shell holds 1.10 s and 1.84 p electrons, of which the p orbital along the axis of Vzz holds 0.61 electrons, and the two across it 0.61 each on average. These counts move charge from anions to cations, so they compare only between sites with like neighbours, and to about 0.03 electron. In our tests an imbalance of under 0.2 electron followed the gradient poorly. In a few test crystals an s electron was worth about −19 mm/s of shift, and a p electron +1."]}, "run_times": {"this_property": ["r²SCAN single point with electric field gradients (12 atoms, 256 k-points): 33 s on 4 vCPUs (Intel Xeon).", "r²SCAN single point (12 atoms, 256 k-points): 45 s on 4 vCPUs (Intel Xeon).", "Together these used 5.2 vCPU-minutes."]}}